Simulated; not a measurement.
{"formula": "Y8As3PS4", "space_group": "R-3m", "property": "plasma frequency and Fermi velocity", "method": {"name": "r²SCAN", "program": "The DFT code and BoltzTraP2 26.3.1", "known_error": "In our tests on 28 metals, its plasma frequencies missed the measured ones by 13% in the median and were mostly too high, most of all in the magnets Fe and FeSn, at 1.7 and 2.6 times the measured."}, "notes": ["BoltzTraP2 interpolated the bands from 9224 irreducible k-points. The sums over the Fermi surface are at 300 K, without spin–orbit coupling. The plasma frequency is Drude's, unscreened. All electrons are taken to have one mean free path λ, which isn't calculated. Correlations that make electrons heavier are left out."], "values": {"plasma_frequency_eV": 4.6, "rms_fermi_velocity_1e5_m_per_s": 7.86, "resistivity_times_mean_free_path_1e-16_ohm_m2": 19.0, "lowest_plasma_frequency_eV": 4.53, "highest_plasma_frequency_eV": 4.74, "resistivity_times_mean_free_path_along_best_axis_1e-16_ohm_m2": 18.1, "resistivity_times_mean_free_path_along_worst_axis_1e-16_ohm_m2": 19.5}, "structure": {"cell": {"a": 8.028, "c": 19.552}, "sites": [["Y", "6c", 0, 0, 0.2503], ["Y", "18h", 0.1639, 0.8361, 0.5824], ["As", "9d", 0.5, 0, 0.5], ["P", "3b", 0, 0, 0.5], ["S", "3a", 0, 0, 0], ["S", "9e", 0.5, 0, 0]], "relaxed_in": "r²SCAN", "starting_structure": "a calculated one from the Alexandria database"}, "ground_state": {"method": "r²SCAN", "program": "dft", "energy_above_hull_meV_per_atom": 7, "magnetic_order": "none"}, "notes_on_the_results": {"notes": ["The plasma frequency is 4.53 eV in the ab plane and 4.74 along c, with a root mean square of 4.60. On their own k-mesh, these sums have 0.30 states per eV and atom at the Fermi level.", "The resistivity times λ is 19.5 × 10⁻¹⁶ Ω m² in the ab plane and 18.1 along c, with a harmonic mean of 19.0."]}, "run_times": {"this_property": ["r²SCAN single point with band energies, 21 runs (16 atoms, 5×5×5 k-mesh): from 9 s (bands at 32 k-points) to 87 s (bands at 1,317 k-points) on 16 vCPUs (AMD EPYC), summing to 17 min.", "BoltzTraP2, band interpolation and Boltzmann transport, 5 runs (16 atoms, 6 bands): from 5 s (32 irreducible k-points) to 14 s (1,156 irreducible k-points) on 4 vCPUs (AMD EPYC), summing to 42 s.", "BoltzTraP2, band interpolation and Boltzmann transport, 2 runs (16 atoms, 6 bands): 63 s (3,281 irreducible k-points) and 7.6 min (9,224 irreducible k-points) on 32 vCPUs (AMD EPYC).", "Together these used 9.3 vCPU-hours."]}}